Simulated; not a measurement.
{"formula": "ZrAg2", "space_group": "Cmcm", "property": "electric field gradients and quadrupole couplings", "method": {"name": "r²SCAN", "program": "dft", "known_error": "In our tests on 74 crystals, none a known magnet or with a U, 83 quadrupole couplings lay typically 10% from the measured ones, but small ones can be far off, and in four salts with nearly degenerate d orbitals Fe's Mössbauer splittings were mostly 1.6 to 3 times too large."}, "notes": ["The gradients are for atoms at rest. Vzz is the tensor's principal value of largest size. A coupling is the size of eQVzz/h, for the isotope's tabulated quadrupole moment Q (Stone, IAEA, INDC(NDS)-0833, 2021).", "The gradients are those of the magnetic state, whose order, uneven filling of the orbitals or slight distortion can give a site a gradient or an asymmetry that the structure's symmetry forbids. Where it makes a site's atoms differ, the largest is given. An NQR line leaves out the hyperfine field of that order, which would split it.", "The remaining notes are on the crystal's structure and ground state.", "r²SCAN can give a metal moments that are too large, or that the real one lacks, and can choose the wrong order."], "caution": "Some of these results are doubtful; see the notes after them.", "values": {"sites": {"Zr": {"Vzz_1e21_V_per_m2": 3.78, "asymmetry": 0.37, "Vzz_axis": "along a (towards a neighbouring Ag)", "isotope": "91Zr", "quadrupole_coupling_size_MHz": 16.1, "highest_NQR_line_MHz": 4.71}, "Ag": {"Vzz_1e21_V_per_m2": 1.7, "asymmetry": 0.53}}}, "structure": {"cell": {"a": 8.955, "b": 5.091, "c": 4.952}, "sites": [["Zr", "4c", 0, 0.2035, 0.25], ["Ag", "8g", 0.1716, 0.6925, 0.25]], "relaxed_in": "r²SCAN", "starting_structure": "a calculated one from the Alexandria database"}, "ground_state": {"method": "r²SCAN", "program": "dft", "energy_above_hull_meV_per_atom": 27, "magnetic_order": "antiferromagnetic"}, "notes_on_the_results": {"notes": ["At Ag, a coarser mesh of k-points may change the gradient by up to a quarter, or by 0.04 × 10²¹ V/m² where it is small.", "The remaining notes are on the crystal's structure and ground state.", "Another structure of this formula, one from Alexandria in space group P6/mmm, lies 7 meV per atom below the crystal."]}, "run_times": {"this_property": ["r²SCAN single point with electric field gradients, 2 runs (12 atoms, spin-polarised): 21 s (392 k-points) and 33 s (810 k-points) on 16 vCPUs (AMD EPYC)."]}}